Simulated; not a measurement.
{"formula": "Ca3Zn3Al", "space_group": "C2/m", "property": "orbital make-up of the electronic states", "method": {"name": "r²SCAN, with Löwdin's projections of the states", "program": "our DFT code", "known_error": "In our tests on 61 crystals, our DFT code and VASP agreed within 0.05 eV on a centre and 1 point on a share nine times in ten, but another choice of orbitals often changes a share by 10 to 60% of itself, and typically moves a centre by 0.1 eV, or by 0.3 for an early metal's d and 0.7 for a metal's p."}, "notes": ["Our DFT code projects the states on free atoms' orbitals, made orthogonal by Löwdin's method, and our own script averages over energy, so counts and shares are approximate.", "A shell's centre is the mean energy of the middle 80% of its filled states, over all its element's atoms, and its marks are the means around their 10% and 90% points. Its count includes its share of the bonds, so a formally empty shell has one too.", "In our tests against measurement (in arXiv:1505.05245 and arXiv:2007.11150), r²SCAN put the d states of Zn and Cd 1.6 to 3.2 eV too high.", "Energies are from the Fermi level, and states are counted down to −17 eV. A shell may have gaps between its marks, so its centre is a mean and needn't be a level. Weight in a distant band can pull a mark far out, and the centre too.", "Densities of states are of both spins, and are converged to about 5%, except beside narrow peaks and in dips. Those at the Fermi level are averaged over about 0.1 eV, so beside a steep edge they take in its tail.", "The empty d shell of Ca is projected on for the shares, and not for the counts.", "The d shell of Ca is wide enough to take in part of the neighbours' states, so its weight at the Fermi level can be too high."], "caution": "Some of these results are doubtful; see the notes after them.", "values": {"filled_shells": {"Zn 3d": {"electrons_per_atom": 10.0, "centre_eV": -7.36, "lower_mark_eV": -7.6, "upper_mark_eV": -7.1}, "Al 3p": {"electrons_per_atom": 3.3, "centre_eV": -2.19, "lower_mark_eV": -5.9, "upper_mark_eV": -0.4}}, "states_at_the_fermi_level_per_eV_per_atom": 0.55, "mean_states_per_eV_per_atom_in_ranges_from_the_fermi_level": {"−1.5 to 0 eV": 0.51, "−0.3 to 0 eV": 0.6, "0 to 0.3 eV": 0.59, "0 to 1.5 eV": 0.63}, "shares_at_the_fermi_level_percent": {"Ca 3d": 45, "Al 3p": 13, "Zn 3d": 1, "the rest": 42}, "states_at_the_fermi_level_per_eV_per_atom_of_its_element": {"Ca 3d": 0.58, "Zn 3d": 0.007, "Al 3p": 0.5}}, "structure": {"cell": {"a": 11.238, "b": 4.35, "c": 14.782, "beta": 110.15}, "sites": [["Ca", "4i", 0.0241, 0, 0.3828], ["Ca", "4i", 0.1053, 0, 0.9204], ["Ca", "4i", 0.2505, 0, 0.2329], ["Zn", "4i", 0.3749, 0, 0.4603], ["Zn", "4i", 0.4029, 0, 0.9213], ["Zn", "4i", 0.446, 0, 0.7607], ["Al", "4i", 0.2546, 0, 0.5887]], "relaxed_in": "r²SCAN", "starting_structure": "a calculated one from the Alexandria database"}, "ground_state": {"method": "r²SCAN", "program": "our DFT code", "energy_above_hull_meV_per_atom": 18, "magnetic_order": "none"}, "notes_on_the_results": {"notes": ["Within 1.5 eV of the Fermi level the density of states, per eV and atom and averaged over about 0.1 eV, is highest (0.74) at +1.45 eV. Within 1.5 eV of the Fermi level it is lowest (0.37) at −1.35 eV.", "The rest of the states lies in shells that aren't named, such as most elements' outer s, or in no orbital, as between the atoms. At the Fermi level it is so large that the named shells are a poor description. Most metals' empty p shells aren't projected on, so their neighbours' counts and shares take in part of that weight.", "The remaining notes are on the crystal's structure and ground state.", "Another structure of this formula, one built by analogy with a form of Ca₃Ni₃Al, in space group Cmcm, lies 15 meV per atom below the crystal."]}, "run_times": {"this_property": ["Our DFT code, r²SCAN single point with density of states, 2 runs (14 atoms, 9×9×9 k-mesh, 16×16×16 k-mesh for the density of states): 4.9 to 5.3 min each on 16 vCPUs (AMD EPYC).", "Of these, the runs added for the analysis of the shells (methods run: r²SCAN) used 78 vCPU-minutes.", "Of these, the runs added for the analysis of the Fermi level (methods run: r²SCAN) used 85 vCPU-minutes.", "A calculation may also rest on runs that weren't added for it."]}}